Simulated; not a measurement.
{"formula": "Na2ZnSi2O6", "space_group": "Fdd2", "property": "elastic stiffness", "method": {"name": "r²SCAN, from the stresses under strains of about 1% with the atoms relaxed, at 0 K", "program": "dft", "known_error": "In our tests of r²SCAN on semiconductors and insulators without moments, the bulk modulus was typically 6% from the measured one (167 crystals), and the shear modulus 4%, mostly too high (57)."}, "notes": ["The constants are the independent ones, in Voigt's notation, with x along a and y in the plane of a and b.", "The first three moduli are a polycrystal's, as Hill's means of Reuss's and Voigt's bounds, and they give the sound speeds and the Debye temperature. The hydrostatic bulk modulus is a single crystal's, in the limit of zero pressure. The minimum conductivity is Cahill's estimate of what vibrations alone would carry in the same solid fully disordered, at high temperature, and isn't the crystal's.", "An elastically stable crystal can still have unstable vibrations.", "The remaining notes are on the crystal's structure and ground state.", "The gap in r²SCAN is typically 20 to 30% too narrow, by our tests."], "values": {"bulk_modulus_GPa": 62.2, "shear_modulus_GPa": 36.2, "young_modulus_GPa": 90.9, "poisson_ratio": 0.26, "elastically_stable": true, "elastic_constants_GPa": {"C11": 109, "C12": 42.4, "C13": 49.2, "C22": 111, "C23": 46.6, "C33": 73.1, "C44": 45.1, "C55": 55.0, "C66": 44.5}, "density_g_per_cm3": 3.11, "hydrostatic_bulk_modulus_GPa": 61.2, "bulk_modulus_bounds_GPa": [61.2, 63.2], "shear_modulus_bounds_GPa": [33.1, 39.2], "universal_anisotropy_index": 0.95, "bulk_over_shear_modulus": 1.72, "young_moduli_along_x_y_z_GPa": [74.1, 79.2, 42.8], "linear_compressibilities_along_x_y_z_per_TPa": [3.75, 3.98, 8.62], "longitudinal_sound_speed_km_per_s": 5.95, "transverse_sound_speed_km_per_s": 3.41, "mean_sound_speed_km_per_s": 3.79, "debye_temperature_K": 482, "minimum_lattice_thermal_conductivity_W_per_m_K": 1.3}, "measured": ["Measured: density 3.1 g/cm³ (zinc chkalovite)."], "structure": {"cell": {"a": 7.11, "b": 21.394, "c": 7.393}, "sites": [["Na", "16b", 0.0178, 0.1726, 0], ["Zn", "8a", 0, 0, 0.0242], ["Si", "16b", 0.0357, 0.1668, 0.548], ["O", "16b", 0.0275, 0.2677, 0.1326], ["O", "16b", 0.0473, 0.4216, 0.6524], ["O", "16b", 0.0963, 0.1184, 0.7143]], "relaxed_in": "r²SCAN", "starting_structure": "a measured one from the Crystallography Open Database"}, "ground_state": {"method": "r²SCAN", "program": "dft", "energy_above_hull_meV_per_atom": 0, "magnetic_order": "none"}, "run_times": {"this_property": ["r²SCAN relaxation in a fixed cell for the elastic constants, 7 runs (22 atoms, 64 k-points): from 24 s (4 steps) to 2.0 min (6 steps) on 4 vCPUs, summing to 8.0 min."]}}